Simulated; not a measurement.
{"formula": "Ba2ScNpO6", "space_group": "Fm-3m", "property": "magnetic ground state among collinear orders", "method": {"name": "r²SCAN", "program": "dft", "known_error": "On compounds of Ce, Yb and the actinides in our tests, it told rightly whether a magnet has a net moment or is an antiferromagnet in 29 of 41, and gave moments to 30 of 43 that have no magnetic order."}, "notes": ["The moments are spins alone, and a site's is that within a sphere whose radius is about 0.4 of its atom's shortest bond.", "The values with spin–orbit coupling rest on a further run, with no atom moved and the spins started along c. All the others leave it out. A small change in an actinide's spin doesn't show that the coupling matters little.", "A partly filled 5f shell has several states in r²SCAN, and a calculation can end in one that is up to 0.1 eV per atom above the lowest, with another gap and another ranking of the magnetic orders.", "The moments on neptunium are the spins alone, without the orbital moment, which opposes the spin and is usually as large or larger. The real moments on neptunium, and their order, may be quite different, or they may vanish.", "r²SCAN puts the filled 5f levels of neptunium too high and the empty ones too low, so the real gap may be much wider than r²SCAN's, as it was by 1.5 to 2 eV in our tests of three dioxides.", "With spin–orbit coupling a gap in r²SCAN is usually too narrow, so it needn't be nearer the real one than the gap without."], "caution": "Some of these results are doubtful; see the notes after them.", "structure": {"cell": {"a": 8.487}, "sites": [["Ba", "8c", 0.25, 0.25, 0.25], ["Sc", "4a", 0, 0, 0], ["Np", "4b", 0.5, 0.5, 0.5], ["O", "24e", 0.2484, 0, 0]], "relaxed_in": "r²SCAN", "starting_structure": "a guess, made by putting other elements into another crystal's structure, and relaxing or resizing it with learned potentials"}, "values": {"magnetic_order": "antiferromagnetic", "kind_of_order_is_decided_in_this_method": true, "net_moment_μB_per_formula_unit": 0.0, "site_moments_μB": {"Np": [1.8, -1.8], "O": [0.03, -0.03]}, "with_spin_orbit": {"sizes_of_spin_moments_μB": {"Np": 1.67}}, "without_it_on_the_same_k_points": {"sizes_of_spin_moments_μB": {"Np": 1.8}}, "list_of_orders_from_another_structure_or_filling": [{"order": "the ground state's order (spins opposed in half of the Np–Np pairs at 5.99 Å)", "energy_meV_per_magnetic_atom": -381}, {"order": "parallel spins (1.8 μB on only half of the Np)", "energy_meV_per_magnetic_atom": -123}, {"order": "parallel spins", "energy_meV_per_magnetic_atom": 0}, {"order": "no moments", "energy_meV_per_magnetic_atom": 107}]}, "ground_state": {"method": "r²SCAN", "program": "dft", "energy_above_hull_meV_per_atom": 0}, "notes_on_the_results": {"notes": ["By their coarse meshes of k-points, the list's energies can be several meV off.", "Spins are opposed in half of the Np–Np pairs at 6.00 Å and in all at 8.49 Å. The spins form alternating (111) layers, 4.9 Å apart.", "This is the lowest state found from eight collinear starts. The list's distances and energies, per Np, are from rougher runs with fewer k-points, on the structure to which parallel spins first relaxed. With the two compared states relaxed and with the full k-points, this state lies 1.2 meV per Np below parallel spins. In the list, the states at −123 and 0 are metals.", "The starting structure's symmetry leaves electrons in a partly filled degenerate level, which this order's lower symmetry splits. Parallel spins weren't found with the same distortion, so the small difference between the two may hold more than a coupling of the spins.", "Spin–orbit coupling, which the search of orders leaves out, splits an f shell's levels by itself, so the real crystal may gain nothing by distorting.", "In its magnetic order, a distortion strains the crystal by up to 0.4% and shifts atoms by up to 0.01 Å, which is averaged out in the structure that is given.", "The list is from before parallel spins gained 386 meV per Np, so its differences hold much of that gain, and aren't couplings of the spins."]}}